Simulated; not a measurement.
{"formula": "Fe2TeSe3", "space_group": "Pm", "property": "relaxed structure and formation energy", "method": {"name": "r²SCAN", "program": "dft", "known_error": "On magnetic metals in our tests, it missed measured formation enthalpies by 0.08 eV per atom and volumes by 2% on average. Its competing phases and elements may have used any of our builds. Put on one zero, their energies agreed within 0.13 meV per atom in nine of ten, but about one magnetic run in fifty ended in another state."}, "notes": ["A learned potential took the relaxation's first steps, and DFT finished it. No distortion of lower symmetry was looked for, except any that an order of spins or orbitals brings, so the crystal may be unstable against one.", "The values with spin–orbit coupling rest on a further run, with no atom moved and the spins started along c. All the others leave it out.", "The hull is built from a list of measured and predicted phases of these elements, in the same method. Most of those were relaxed by a learned potential and then loosely by DFT, which in a few left the potential's cell as it was.", "In our tests the cohesive energies of 22 transition metals missed by 0.4 eV per atom on average, and a compound carries its elements' errors in proportion.", "The states at the Fermi level are averaged over about 0.1 eV.", "A label such as Fe1 counts that element's sites, in the structure's order.", "Our list of phases has no other structure of this formula, so none was compared.", "Without a U, r²SCAN can turn an insulating sulfide or selenide with moments into a metal, as r²SCAN did GaV₄S₈ in our tests, though most such metals had no gap in HSE06 either.", "r²SCAN can give a metal moments that are too large, or that the real one lacks, and can choose the wrong order."], "caution": "Some of these results are doubtful; see the notes after them.", "structure": {"cell": {"a": 5.263, "b": 3.811, "c": 6.289, "beta": 91.17}, "sites": [["Fe", "1a", 0, 0, 0], ["Fe", "1b", 0.4815, 0.5, 0.5197], ["Te", "1a", 0.8003, 0, 0.3798], ["Se", "1a", 0.1912, 0, 0.639], ["Se", "1b", 0.3043, 0.5, 0.1281], ["Se", "1b", 0.6822, 0.5, 0.8848]], "relaxed_in": "r²SCAN", "before_relaxation": {"source": "a calculated one from the Open Quantum Materials Database", "space_group": "Pm", "cell": {"a": 4.924, "b": 3.667, "c": 5.892, "beta": 91.58}, "sites": [["Fe", "1a", 0, 0, 0], ["Fe", "1b", 0.4847, 0.5, 0.5125], ["Te", "1a", 0.775, 0, 0.3731], ["Se", "1a", 0.2172, 0, 0.6457], ["Se", "1b", 0.2738, 0.5, 0.1395], ["Se", "1b", 0.7162, 0.5, 0.8709]]}}, "values": {"formation_energy_eV_per_atom": -0.21, "energy_above_hull_meV_per_atom": 115, "cohesive_energy_eV_per_atom": 3.41, "band_gap_eV": 0.0, "states_at_fermi_level_per_eV_per_atom": 0.29, "unenhanced_sommerfeld_coefficient_mJ_per_K2_per_mol_of_atoms": 0.69, "density_g_per_cm3": 6.27, "volume_Å3_per_atom": 21.02, "magnetic_order": "ferrimagnetic", "kind_of_order_is_decided_in_this_method": false, "net_moment_μB_per_formula_unit": 0.01, "formation_energy_with_spin_orbit_eV_per_atom": -0.208, "band_gap_with_spin_orbit_eV": 0.0, "states_at_fermi_level_with_spin_orbit_per_eV_per_atom": 0.3, "dimensions_of_bonding": 3, "is_polar": true, "nearest_neighbours_Å": {"Fe–Se": 2.5, "Se–Se": 2.53, "Te–Se": 2.6}, "neighbours": {"Fe1": "5 Se (1 at 2.50, 2 at 2.61 and 2 at 2.63 Å) and 1 Te at 2.63 Å [FeSe₅Te octahedron, angles 86 to 94°]", "Fe2": "4 Se (1 at 2.51, 2 at 2.56 and 1 at 2.62 Å) and 2 Te at 2.70 Å [FeSe₄Te₂ octahedron, angles 85 to 96°]", "Te": "1 Se at 2.60 Å and 3 Fe (1 at 2.63 and 2 at 2.70 Å)", "Se1": "3 Fe (1 at 2.50 and 2 at 2.56 Å) and 1 Te at 2.60 Å", "Se2": "1 Se at 2.53 Å and 3 Fe (2 at 2.61 and 1 at 2.62 Å)", "Se3": "3 Fe (1 at 2.51 and 2 at 2.63 Å) and 1 Se at 2.53 Å"}, "shortest_distances_of_other_pairs_Å": {"Fe–Fe": 3.81}, "lowest_mixture_of_other_formulas": [{"formula": "Fe4Se5", "space_group": "P4/n", "share_of_atoms": 0.75, "formation_energy_eV_per_atom": -0.429, "structure_is_from": "our own calculations"}, {"formula": "Te2Se", "space_group": "C2", "share_of_atoms": 0.25, "formation_energy_eV_per_atom": -0.015, "structure_is_from": "our own calculations"}], "energy_above_that_mixture_meV_per_atom": 115}, "notes_on_the_results": {"notes": ["Through its 5 Se, Fe1 shares edges with 2 Fe, and corners with 6 Fe (Fe–Se–Fe 120 to 121°). Through its 4 Se, Fe2 shares corners with 8 Fe (Fe–Se–Fe 96 to 121°). That count leaves out Te.", "The formation energy is relative to ferromagnetic bcc Fe, trigonal Te and trigonal Se.", "The magnetic order is undecided, since the lowest states are too close to rank with confidence. Its opposed Fe moments are equal, as in an antiferromagnet, and it counts as ferrimagnetic only because no symmetry relates their sites.", "Its electrons could fill whole bands, but these overlap the next by at least 1.09 eV."]}, "run_times": {"relaxation_and_ground_state": ["The learned potential PET-OMat, first guess at the structure, which DFT may not use (6 atoms): 8 s on 4 vCPUs (AMD EPYC).", "r²SCAN single point, 13 runs (6 atoms): from 6 s (120 k-points, light settings) to 42 s (300 k-points, spin-polarised, light settings) on 4 vCPUs (AMD EPYC), summing to 4.9 min.", "r²SCAN single point, 8 runs (spin-polarised): from 10 s (12 atoms, 140 k-points, light settings) to 24 s (12 atoms, 144 k-points, light settings) on 16 vCPUs, summing to 2.0 min.", "r²SCAN relaxation (6 atoms, 160 k-points, 7 steps): 24 s on 4 vCPUs (AMD EPYC).", "r²SCAN relaxation, 2 runs (6 atoms, spin-polarised): 22 s (280 k-points, 5 steps) and 27 s (300 k-points, 8 steps) on 16 vCPUs (AMD EPYC).", "r²SCAN single point with band energies (6 atoms, 672 k-points, bands at 484 k-points, spin-polarised): 58 s on 16 vCPUs (Intel Xeon).", "r²SCAN single point with density of states (6 atoms, 168 k-points, 1,344-point k-mesh for the density of states, spin-polarised): 20 s on 16 vCPUs (AMD EPYC).", "r²SCAN+SOC single point with density of states (6 atoms, 168 k-points, 1,344-point k-mesh for the density of states): 62 s on 16 vCPUs (AMD EPYC).", "Together these used 1.8 vCPU-hours."]}}